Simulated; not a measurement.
{"material": "Zr₂Cu on ZnO(0001)", "family": "contacts to zinc oxide and gallium oxide", "design": {"semiconductor": "ZnO", "face": "(0001)", "contact": "Zr2Cu"}, "name": "Zr₂Cu on ZnO(0001)", "semiconductor": "ZnO", "semiconductor_face": "(0001)", "contact": "Zr2Cu", "contact_structure": "relaxed from COD 1524981", "contact_space_group": "I4/mmm", "spin": "none, so any magnetic order is left out", "terminating_element": null, "segregated_element": null, "method": "Periodic cells of alternating semiconductor and contact, each with two interfaces and its own orientation of the contact, which takes the strain. The learned potential PET-MAD chose each cell's endings and arrangement. Our DFT code then relaxed all but the semiconductor's middle in r²SCAN (PAW, 480 eV). A barrier joins r²SCAN's Fermi level to the bulk's HSE06 band edges through the electrostatic potential in that middle, with spin–orbit coupling in the valence edge. It is the named face's, and the interface energy is the mean of that face's and the opposite one's. The interface energy is against the bulk semiconductor and the strained contact, whose strain energy is the learned potential's, at the chemical potentials given, which are in the middle of any range that is left free, and against the pure element for any added atoms. That with no reservoir has each cell at the potentials that favour it least, of those that the two crystals allow. A relaxation has settled once its forces are under 0.12 eV/Å and the next step promises under 0.03 eV, or once they are under 0.35 eV/Å and two steps have gained under 0.03 eV.", "check_against_measurements": {"summary": "This method failed its comparison with measurements on such contacts. Against published electron barriers of 28 contacts on ZnO and β-Ga₂O₃, it was 0.57 eV off (root mean square), and 0.28 eV too low on average. The difference between two contacts was 0.75 eV off, which is worse than the 0.25 eV of predicting none, as it makes barriers vary with the metal far more than measured ones do. Compounds and interface energies are unchecked. That comparison came before the search was made to favour stoichiometric faces, and a rerun of most of its cases was still worse than predicting none. The calculated gaps of ZnO and β-Ga₂O₃ are only 2.50 and 4.19 eV, against a measured 3.35 (as quoted in Allen's thesis, University of Canterbury, 2008) and 4.88 (as quoted by Mock et al., Physical Review B 96, 245205, 2017), so hole barriers are probably too low. So these values are this method's, and aren't known to be a real contact's.", "properties": {}}, "notes": ["on this polar face the barrier is rough, as the potential's slope in the semiconductor's middle is followed in a straight line to the face", "every interface is clean and at 0 K; the search lets the outer 3 to 4 Å of each crystal mix, which for a reactive metal can take up most or all of the contact, as that may be only 11 Å thick", "the search is short and can miss the lowest arrangement, and the barriers have no image lowering or band bending", "the k-mesh is shifted to leave out the zone's centre, so states at a band's very edge aren't sampled; a negative barrier means that the Fermi level lies in the band, and its size is rough", "VASP supplied the band edges' small steps from the k-mesh to the true extrema, and the spin–orbit shift", "in choosing the cells, any more or less O than a stoichiometric face has was priced at whichever end of the semiconductor's range of chemical potentials favours it least", "the search could add or remove outer atoms, so the element that meets the contact needn't be the one that usually ends this face"], "caution": "Some of these results are doubtful; see the notes after them.", "electron_barrier_eV": -0.82, "hole_barrier_eV": 3.32, "hse06_band_gap_eV": 2.5, "interface_energy_J_per_m2": -4.41, "interface_energy_with_no_reservoir_J_per_m2": -2.85, "values_are": "means over the cells", "cells_without_a_result": 0, "barrier_standard_error_eV": 0.27, "barrier_standard_error_is": "from the 0.27 eV by which such a contact's cells usually scatter", "chemical_potentials_against_the_elements_eV": {"Zn": -1.64, "O": -1.64, "Zr": -0.1, "Cu": -0.2}, "cells": [{"contact_face": "(101)", "contact_strains_percent": [0.7, -3.6], "area_angstrom2": 72.7, "formula": "Cu16O72Zn64Zr43", "electron_barrier_eV": -0.82, "hole_barrier_eV": 3.32, "interface_energy_J_per_m2": -4.41, "rough_electron_barrier_at_the_opposite_face_eV": 0.19, "depth_of_the_deepest_atom_whose_bonding_differs_from_the_bulks_angstrom": 5.4, "k_mesh": [4, 2, 1], "largest_force_eV_per_angstrom": 0.063, "relaxation_settled": true, "thickest_mixed_layer_angstrom": 3.4, "contact_atoms": 59, "contact_atoms_over_3.6_angstrom_from_the_semiconductors": 28, "structure_from_the_learned_potential": {"lattice_angstrom": [[6.478, 0.0, 0.0], [0.0, 11.219, 0.0], [-2.001, -5.066, 38.05]], "species": ["Zr", "Zr", "Zr", "Zr", "Cu", "Cu", "Cu", "Cu", "O", "O", "Zr", "Zr", "Zr", "Zr", "O", "O", "O", "O", "Zr", "Zr", "Zr", "Zr", "Zn", "O", "O", "Zn", "Zr", "Zn", "Zn", "Zn", "Zn", "Zn", "Zn", "O", "O", "O", "O", "O", "O", "O", "O", "Zn", "Zn", "Zn", "Zn", "Zn", "Zn", "Zn", "Zn", "O", "O", "O", "O", "O", "O", "O", "O", "Zn", "Zn", "Zn", "Zn", "Zn", "Zn", "Zn", "Zn", "O", "O", "O", "O", "O", "O", "O", "O", "Zn", "Zn", "Zn", "Zn", "Zn", "Zn", "Zn", "Zn", "O", "O", "O", "O", "O", "O", "O", "O", "Zn", "Zn", "Zn", "Zn", "Zn", "Zn", "Zn", "Zn", "O", "O", "O", "O", "O", "O", "O", "O", "Zn", "Zn", "Zn", "Zn", "Zn", "Zn", "Zn", "Zn", "O", "O", "O", "O", "O", "O", "O", "O", "Zn", "Zn", "Zn", "Zn", "Zn", "Zn", "Zn", "Zn", "Zn", "Zn", "Zn", "Zn", "Zn", "Zn", "O", "O", "O", "O", "Zn", "Zn", "O", "O", "Zr", "Zr", "O", "O", "O", "O", "Zr", "Zr", "Zr", "Zr", "O", "O", "O", "O", "Zr", "Zr", "Zr", "Zr", "O", "O", "Cu", "Cu", "Cu", "Cu", "Zr", "Zr", "Zr", "Zr", "Zr", "Zr", "Zr", "Zr", "Cu", "Cu", "Cu", "Cu", "Zr", "Zr", "Zr", "Zr", "Zr", "Zr", "Zr", "Zr", "Cu", "Cu", "Cu", "Cu", "Zr", "Zr", "Zr", "Zr"], "cartesian_positions_angstrom": [[5.309, 7.016, -15.95], [2.065, 7.14, -15.886], [3.701, 1.147, -15.651], [0.366, 1.169, -15.579], [5.248, 3.29, -15.044], [3.984, 9.405, -15.055], [0.101, 9.397, -15.064], [2.118, 3.1, -14.872], [5.336, 6.714, -13.834], [2.055, 6.756, -13.765], [3.692, 5.321, -13.701], [0.484, 5.279, -13.703], [2.021, 10.666, -13.597], [5.299, 10.924, -12.84], [3.618, 9.173, -12.978], [2.127, 4.042, -12.929], [0.448, 9.237, -12.918], [5.364, 4.173, -12.657], [3.796, 2.54, -12.473], [0.611, 2.468, -12.44], [5.275, 7.964, -12.188], [2.047, 7.982, -12.061], [2.883, 0.31, -11.214], [3.655, 3.732, -10.653], [0.567, 3.687, -10.637], [5.879, 1.159, -10.266], [5.346, 4.754, -10.419], [1.931, 5.336, -10.262], [4.795, 9.93, -10.096], [1.517, 9.867, -9.988], [3.697, 7.42, -9.933], [0.211, 7.513, -9.909], [2.406, 2.298, -9.955], [5.019, 4.692, -8.352], [6.317, 1.797, -8.33], [1.73, 4.691, -8.261], [4.79, 10.273, -8.14], [3.063, 1.943, -8.154], [1.56, 10.257, -8.07], [3.375, 7.437, -8.0], [0.114, 7.475, -7.961], [3.177, 0.049, -7.558], [4.76, 2.785, -7.607], [3.337, 5.531, -7.508], [6.418, 11.216, -7.497], [1.391, 2.843, -7.53], [1.764, 8.401, -7.41], [0.145, 5.581, -7.474], [4.964, 8.441, -7.407], [-0.021, 0.012, -5.54], [3.222, 11.248, -5.576], [1.552, 2.812, -5.583], [6.5, 5.586, -5.536], [4.822, 2.809, -5.634], [3.274, 5.573, -5.556], [1.667, 8.415, -5.466], [4.893, 8.426, -5.467], [4.825, 10.31, -4.89], [1.612, 10.305, -4.898], [6.422, 1.875, -4.897], [4.886, 4.645, -4.89], [3.196, 1.89, -4.923], [1.648, 4.662, -4.887], [6.514, 7.469, -4.887], [3.283, 7.447, -4.887], [4.858, 10.284, -2.929], [1.619, 10.284, -2.929], [6.478, 1.87, -2.929], [4.858, 4.675, -2.929], [3.239, 1.87, -2.929], [1.619, 4.675, -2.929], [6.478, 7.48, -2.929], [3.239, 7.48, -2.929], [0.0, 0.0, -2.296], [3.239, 11.219, -2.296], [1.619, 2.805, -2.296], [6.478, 5.61, -2.296], [4.858, 2.805, -2.296], [3.239, 5.61, -2.296], [1.619, 8.415, -2.296], [4.858, 8.415, -2.296], [0.0, 0.0, -0.316], [3.239, 11.219, -0.316], [1.619, 2.805, -0.316], [6.478, 5.61, -0.316], [4.858, 2.805, -0.316], [3.239, 5.61, -0.316], [1.619, 8.415, -0.316], [4.858, 8.415, -0.316], [4.858, 10.284, 0.316], [1.619, 10.284, 0.316], [6.478, 1.87, 0.316], [4.858, 4.675, 0.316], [3.239, 1.87, 0.316], [1.619, 4.675, 0.316], [6.478, 7.48, 0.316], [3.239, 7.48, 0.316], [4.858, 10.284, 2.296], [1.619, 10.284, 2.296], [6.478, 1.87, 2.296], [4.858, 4.675, 2.296], [3.239, 1.87, 2.296], [1.619, 4.675, 2.296], [6.478, 7.48, 2.296], [3.239, 7.48, 2.296], [0.0, 0.0, 2.929], [3.239, 11.219, 2.929], [1.619, 2.805, 2.929], [6.478, 5.61, 2.929], [4.858, 2.805, 2.929], [3.239, 5.61, 2.929], [1.619, 8.415, 2.929], [4.858, 8.415, 2.929], [-0.008, 0.007, 4.954], [3.23, 11.224, 4.952], [1.61, 2.752, 4.907], [6.473, 5.65, 4.927], [4.849, 2.739, 4.908], [3.247, 5.65, 4.927], [1.621, 8.415, 4.96], [4.861, 8.419, 4.959], [4.848, 10.29, 5.36], [1.608, 10.286, 5.359], [6.467, 1.871, 5.746], [4.859, 4.615, 5.373], [3.227, 1.87, 5.74], [1.62, 4.635, 5.357], [6.476, 7.524, 5.696], [3.242, 7.524, 5.695], [1.644, 2.843, 7.811], [4.886, 2.786, 7.881], [3.267, 5.775, 7.547], [0.002, 5.775, 7.547], [0.041, 8.09, 8.228], [3.278, 8.089, 8.226], [4.873, 4.669, 7.433], [1.635, 4.715, 7.418], [0.042, 10.168, 8.22], [3.282, 10.168, 8.22], [3.216, 1.05, 8.162], [0.084, 1.05, 8.171], [1.656, 8.256, 9.456], [4.894, 8.268, 9.453], [4.898, 10.461, 9.655], [1.66, 10.447, 9.682], [4.911, 3.492, 10.506], [1.67, 3.493, 10.51], [0.035, 9.589, 11.007], [3.283, 9.592, 11.01], [1.657, 8.028, 11.549], [4.893, 8.035, 11.545], [3.294, 2.222, 10.747], [0.057, 2.218, 10.761], [4.902, 11.96, 11.406], [1.67, 11.962, 11.42], [0.042, 6.387, 11.517], [3.283, 6.387, 11.516], [1.667, 4.967, 12.222], [4.905, 4.969, 12.221], [0.04, 10.806, 12.746], [3.278, 10.815, 12.748], [3.288, 3.609, 12.55], [0.045, 3.616, 12.551], [0.042, 6.855, 13.79], [3.287, 6.849, 13.792], [1.653, 1.109, 14.419], [4.917, 1.109, 14.418], [3.286, 3.319, 14.647], [0.047, 3.329, 14.653], [4.899, 8.967, 14.764], [1.666, 8.965, 14.766], [4.907, 5.73, 15.715], [0.048, 11.22, 16.132], [1.669, 5.729, 15.71], [3.287, 11.24, 16.131], [4.939, 2.281, 16.782], [0.044, 7.824, 16.781], [1.635, 2.282, 16.782], [3.286, 7.824, 16.78], [4.906, 9.639, 18.234], [0.052, 4.216, 17.959], [1.664, 9.638, 18.234], [3.29, 4.193, 17.902], [4.915, 6.688, 18.94], [0.046, 1.01, 18.989], [1.658, 6.689, 18.934], [3.287, 1.009, 18.991], [4.961, 3.02, 20.013], [0.029, 8.439, 20.476], [1.613, 3.012, 20.016], [3.298, 8.474, 20.43], [4.947, 10.691, 21.25], [0.037, 5.113, 21.125], [1.648, 10.705, 21.236], [3.278, 5.069, 20.91]]}, "structure_relaxed_in_r2scan": {"lattice_angstrom": [[6.478, 0.0, 0.0], [0.0, 11.219, 0.0], [-2.056, -5.17, 37.861]], "species": ["Zr", "Zr", "Zr", "Zr", "Cu", "Cu", "Cu", "Cu", "O", "O", "Zr", "Zr", "Zr", "Zr", "O", "O", "O", "O", "Zr", "Zr", "Zr", "Zr", "Zn", "O", "O", "Zn", "Zr", "Zn", "Zn", "Zn", "Zn", "Zn", "Zn", "O", "O", "O", "O", "O", "O", "O", "O", "Zn", "Zn", "Zn", "Zn", "Zn", "Zn", "Zn", "Zn", "O", "O", "O", "O", "O", "O", "O", "O", "Zn", "Zn", "Zn", "Zn", "Zn", "Zn", "Zn", "Zn", "O", "O", "O", "O", "O", "O", "O", "O", "Zn", "Zn", "Zn", "Zn", "Zn", "Zn", "Zn", "Zn", "O", "O", "O", "O", "O", "O", "O", "O", "Zn", "Zn", "Zn", "Zn", "Zn", "Zn", "Zn", "Zn", "O", "O", "O", "O", "O", "O", "O", "O", "Zn", "Zn", "Zn", "Zn", "Zn", "Zn", "Zn", "Zn", "O", "O", "O", "O", "O", "O", "O", "O", "Zn", "Zn", "Zn", "Zn", "Zn", "Zn", "Zn", "Zn", "Zn", "Zn", "Zn", "Zn", "Zn", "Zn", "O", "O", "O", "O", "Zn", "Zn", "O", "O", "Zr", "Zr", "O", "O", "O", "O", "Zr", "Zr", "Zr", "Zr", "O", "O", "O", "O", "Zr", "Zr", "Zr", "Zr", "O", "O", "Cu", "Cu", "Cu", "Cu", "Zr", "Zr", "Zr", "Zr", "Zr", "Zr", "Zr", "Zr", "Cu", "Cu", "Cu", "Cu", "Zr", "Zr", "Zr", "Zr", "Zr", "Zr", "Zr", "Zr", "Cu", "Cu", "Cu", "Cu", "Zr", "Zr", "Zr", "Zr"], "cartesian_positions_angstrom": [[5.353, 7.075, -15.884], [2.102, 7.119, -15.869], [3.743, 1.198, -15.558], [0.412, 1.232, -15.501], [5.266, 3.393, -14.985], [4.03, 9.477, -15.028], [0.121, 9.474, -15.043], [2.174, 3.284, -14.891], [5.38, 6.786, -13.793], [2.101, 6.796, -13.755], [3.744, 5.376, -13.629], [0.515, 5.331, -13.65], [2.05, 10.6, -13.562], [5.331, 10.955, -12.793], [3.713, 9.25, -12.964], [2.159, 4.094, -12.907], [0.454, 9.301, -12.935], [5.403, 4.255, -12.584], [3.802, 2.55, -12.453], [0.643, 2.496, -12.421], [5.331, 7.984, -12.082], [2.112, 7.943, -11.984], [2.905, 0.255, -11.143], [3.686, 3.705, -10.621], [0.648, 3.676, -10.584], [5.924, 1.076, -10.304], [5.389, 4.698, -10.39], [1.976, 5.431, -10.244], [4.739, 9.891, -10.045], [1.296, 9.892, -10.082], [3.772, 7.397, -9.898], [0.247, 7.475, -9.872], [2.355, 2.303, -9.997], [5.029, 4.677, -8.319], [6.297, 1.783, -8.343], [1.725, 4.695, -8.222], [4.761, 10.263, -8.092], [3.022, 1.933, -8.179], [1.526, 10.252, -8.109], [3.399, 7.426, -7.944], [0.125, 7.474, -7.904], [3.132, 0.038, -7.585], [4.729, 2.758, -7.637], [3.34, 5.527, -7.499], [6.402, 11.207, -7.504], [1.366, 2.841, -7.545], [1.784, 8.414, -7.442], [0.144, 5.588, -7.456], [4.978, 8.433, -7.38], [-0.029, 0.011, -5.536], [3.207, 11.247, -5.58], [1.539, 2.805, -5.581], [6.496, 5.581, -5.51], [4.809, 2.799, -5.642], [3.274, 5.564, -5.533], [1.676, 8.42, -5.471], [4.9, 8.429, -5.43], [4.812, 10.317, -4.901], [1.604, 10.302, -4.908], [6.409, 1.872, -4.906], [4.885, 4.633, -4.897], [3.184, 1.886, -4.936], [1.647, 4.655, -4.894], [6.53, 7.473, -4.897], [3.284, 7.447, -4.899], [4.858, 10.284, -2.929], [1.619, 10.284, -2.929], [6.478, 1.87, -2.929], [4.858, 4.675, -2.929], [3.239, 1.87, -2.929], [1.619, 4.675, -2.929], [6.478, 7.48, -2.929], [3.239, 7.48, -2.929], [0.0, 0.0, -2.296], [3.239, 11.219, -2.296], [1.619, 2.805, -2.296], [6.478, 5.61, -2.296], [4.858, 2.805, -2.296], [3.239, 5.61, -2.296], [1.619, 8.415, -2.296], [4.858, 8.415, -2.296], [0.0, 0.0, -0.316], [3.239, 11.219, -0.316], [1.619, 2.805, -0.316], [6.478, 5.61, -0.316], [4.858, 2.805, -0.316], [3.239, 5.61, -0.316], [1.619, 8.415, -0.316], [4.858, 8.415, -0.316], [4.858, 10.284, 0.316], [1.619, 10.284, 0.316], [6.478, 1.87, 0.316], [4.858, 4.675, 0.316], [3.239, 1.87, 0.316], [1.619, 4.675, 0.316], [6.478, 7.48, 0.316], [3.239, 7.48, 0.316], [4.858, 10.284, 2.296], [1.619, 10.284, 2.296], [6.478, 1.87, 2.296], [4.858, 4.675, 2.296], [3.239, 1.87, 2.296], [1.619, 4.675, 2.296], [6.478, 7.48, 2.296], [3.239, 7.48, 2.296], [0.0, 0.0, 2.929], [3.239, 11.219, 2.929], [1.619, 2.805, 2.929], [6.478, 5.61, 2.929], [4.858, 2.805, 2.929], [3.239, 5.61, 2.929], [1.619, 8.415, 2.929], [4.858, 8.415, 2.929], [0.004, -0.003, 4.945], [3.236, 11.217, 4.945], [1.625, 2.738, 4.892], [6.484, 5.622, 4.922], [4.863, 2.742, 4.878], [3.243, 5.621, 4.922], [1.625, 8.398, 4.956], [4.864, 8.4, 4.954], [4.858, 10.285, 5.377], [1.62, 10.279, 5.399], [6.494, 1.877, 5.742], [4.864, 4.602, 5.38], [3.234, 1.878, 5.743], [1.625, 4.596, 5.401], [6.483, 7.496, 5.695], [3.245, 7.496, 5.694], [1.64, 2.918, 8.138], [4.876, 2.621, 7.722], [3.289, 5.733, 7.559], [-0.029, 5.733, 7.56], [0.022, 8.072, 8.178], [3.266, 8.071, 8.176], [4.87, 4.587, 7.445], [1.631, 4.705, 7.446], [0.027, 10.195, 8.121], [3.263, 10.195, 8.122], [3.12, 1.075, 8.154], [0.159, 1.077, 8.154], [1.645, 8.265, 9.348], [4.881, 8.298, 9.341], [4.882, 10.496, 9.492], [1.644, 10.446, 9.567], [4.887, 3.405, 10.588], [1.646, 3.211, 10.204], [0.002, 9.623, 10.888], [3.287, 9.626, 10.892], [1.647, 8.129, 11.491], [4.884, 8.12, 11.487], [3.274, 2.209, 10.975], [0.022, 2.209, 10.992], [4.886, 11.851, 11.221], [1.642, 11.851, 11.306], [-0.001, 6.535, 11.493], [3.294, 6.531, 11.488], [1.649, 5.331, 12.391], [4.885, 5.084, 12.168], [0.027, 10.762, 12.676], [3.263, 10.776, 12.678], [3.116, 3.829, 12.395], [0.18, 3.836, 12.387], [-0.163, 7.011, 13.797], [3.461, 7.014, 13.797], [1.629, 1.2, 14.163], [4.905, 1.223, 14.117], [3.267, 3.395, 14.476], [0.03, 3.413, 14.476], [4.879, 9.128, 14.709], [1.65, 9.045, 14.686], [4.89, 5.731, 15.642], [0.029, 11.359, 15.974], [1.651, 5.783, 15.617], [3.268, 11.417, 15.986], [4.973, 2.385, 16.59], [-0.009, 7.863, 16.623], [1.563, 2.378, 16.592], [3.307, 7.845, 16.635], [4.887, 9.707, 18.084], [0.04, 4.262, 17.892], [1.653, 9.703, 18.049], [3.266, 4.193, 17.79], [4.891, 6.715, 18.795], [0.028, 1.012, 18.854], [1.638, 6.729, 18.785], [3.274, 1.023, 18.884], [4.96, 3.029, 19.89], [0.028, 8.398, 20.404], [1.584, 3.008, 19.912], [3.271, 8.42, 20.337], [4.914, 10.64, 21.082], [0.021, 5.108, 20.975], [1.652, 10.659, 21.052], [3.259, 5.069, 20.753]]}}], "notes_on_the_results": {"notes": ["in cell 1 one or more of the contact's atoms have at least four O neighbours, as in their oxide, which the mixed layer's thickness can miss; the barrier is that of this reacted interface", "in cell 1 the two interfaces together hold much more O than the semiconductor's formula gives, as the search could add and remove atoms; a real contact with less O to draw on could have another barrier", "at electron barriers under 0.37 eV the Fermi level is inside r²SCAN's own conduction band, whose electrons may hold the barrier up", "in its cell the two crystals have mixed, so the interface isn't abrupt: the barrier there is that of the mixed layer found, and not of the contact's own crystal and face, and the interface energy includes the heat of that reaction, as far as this thin cell and short search let it go", "the search could add or remove atoms at the chemical potentials given, as if from a reservoir, and the interface energy includes what that gained; had the two crystals been their only source, with pure elements left over, the same cells would give −2.85 J/m², or less if those elements reacted in turn"]}, "run_times": ["structure search with the learned potential PET-MAD (195 atoms): 783 s on 16 vCPUs (AMD EPYC).", "r²SCAN relaxation in our DFT code (195 atoms): 420 s on 16 vCPUs (AMD EPYC).", "r²SCAN single point in our DFT code (195 atoms): 787 s on 16 vCPUs (AMD EPYC)."]}